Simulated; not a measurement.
{"material": "amorphous Hf₀.₇B₀.₃O₁.₈₅ on GaN", "family": "amorphous insulators on GaN and silicon carbide", "design": {"channel": "GaN", "host": "Hf", "guest": "B", "share": 0.3, "nitrogen": 0}, "what": "band alignment of amorphous Hf₀.₇B₀.₃O₁.₈₅ on GaN(0001)", "method": "The line-up is the mean of 10 stacks in r²SCAN, and the insulator's edges are the median of 6 vibrating cells in dielectric-dependent PBE0. All were quenched with the learned potential PET-MAD. The channel's edges are HSE06's, with spin–orbit coupling. The code is our DFT code, but for the channel's lattice and spin–orbit shift and the permittivity, which are VASP's. The interfaces are abrupt, with no interlayer. A stack has a gap if r²SCAN gives it over 0.3 eV at its one k-point. The others are averaged in, and the barriers are unsound if they are the majority. The optical permittivity is from r²SCAN in VASP.", "check_against_measurements": {"summary": "Barriers for holes were compared with 18 photoemission values from three groups, mostly of simple oxides on GaN. A change of insulator within one group's values was 0.63 eV off, against 1.03 eV for predicting no change, but among the metal oxides alone it was hardly better than predicting no change. Barriers for electrons failed the same check (1.6 eV off, no better than no change), and oxynitrides, the interface's own dipole and the other properties are unchecked.", "properties": {"barrier for holes": {"bar": "missed, with an error in a change of 0.63 eV, where 0.5 was allowed and predicting no change gives 1.03", "least_change_taken_as_resolved": "0.65 eV"}}, "failed": {"barrier for electrons": "an error in a change of 1.63 eV, against a bar of 0.50 and 1.60 for predicting no change"}}, "known_limit": "Against 12 measured cases on GaN and SiC, ten of this method's conduction edges were within about 0.8 eV, as often high as low. MgO's was about 3 eV too low, and that of an oxide of Al and Ti 1.5 eV too high. So a change in the barrier for electrons between insulators was no better than predicting none.", "caveats": ["By our own rule, a cell is partly crystallised if its cations' strongest Bragg peak is over half a perfect crystal's. Glassy ones have 0.15 to 0.4 of it, and some lie between.", "The hybrid's gaps of these glasses can miss those of real films by about 2 eV either way. Silica's is 9.9 eV against a measured 8.9 (Afanas'ev and Stesmans, 2000), and MgO's barriers on GaN are 2.3 eV for holes and 0.1 for electrons, against a measured 1.2 and 2.8 (Supardan and colleagues, 2019)."], "against_photoemission": "This very pair wasn't compared. In the check's HfO₂ on GaN, the barrier for holes is 0.31 eV above the median of 2 series of measurements (whose values span 1.3 eV). This design may miss by another amount.", "percent_of_stacks_with_a_gap": 100.0, "channel_gap_ev": 3.154, "values": {"electron_barrier_ev": 2.533, "hole_barrier_ev": 1.126, "insulator_gap_ev": 6.813, "density_g_cm3": 7.058, "optical_permittivity": 3.53}, "standard_errors_of_sampling": {"electron_barrier_ev": 0.165, "hole_barrier_ev": 0.147, "insulator_gap_ev": 0.164, "density_g_cm3": 0.083, "optical_permittivity": 0.048}, "partly_crystallised_but_counted_with_the_rest": {"stacks": "0 of 10", "cells_of_the_glass": "0 of 6"}, "definitions": "The barrier for holes is the channel's valence edge less the insulator's, and that for electrons is the insulator's conduction edge less the channel's. By our own rule, the glass's valence edge passes over one filled level for every 20 anions, which in oxides usually puts it 0.2 to 0.7 eV under the highest, and with nitrogen can put it further. Its conduction edge passes over up to as many empty levels that are spread over fewer than ten atoms.", "run_times": ["r²SCAN and HSE06 on the channel's crystal in our DFT code (4 atoms): 11 s on 16 vCPUs (Intel Xeon).", "melt, quench and vibrations of the glass with PET-MAD, 6 runs (114 atoms): 2,538 to 2,713 s each on 4 vCPUs (AMD EPYC).", "r²SCAN relaxation of the glass in our DFT code, 6 runs (114 atoms): 170 to 969 s each on 16 vCPUs (AMD EPYC, Intel Xeon).", "levels of the glass in our DFT code, once with HSE06 and twice with dielectric-dependent PBE0, 6 runs (114 atoms): 505 to 909 s each on 16 vCPUs (AMD EPYC, Intel Xeon).", "melt and quench of the insulator on the channel with PET-MAD, 10 runs (291 atoms): 1,188 to 1,873 s each on 16 vCPUs (AMD EPYC).", "r²SCAN relaxation of the stack in our DFT code, 10 runs (381 atoms): 717 to 1,431 s each on 16 vCPUs (Intel Xeon)."]}